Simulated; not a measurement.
{"formula": "Zr6MnS2", "space_group": "P-62m", "property": "plasma frequency and Fermi velocity", "method": {"name": "r²SCAN", "program": "The DFT code and BoltzTraP2 26.3.1", "known_error": "In our tests on 28 metals, its plasma frequencies missed the measured ones by 13% in the median and were mostly too high, most of all in the magnets Fe and FeSn, at 1.7 and 2.6 times the measured."}, "notes": ["BoltzTraP2 interpolated the bands from 756 irreducible k-points. The sums over the Fermi surface are at 300 K, without spin–orbit coupling, averaged over magnetic domains. The plasma frequency is Drude's, unscreened. All electrons are taken to have one mean free path λ, which isn't calculated. Correlations that make electrons heavier are left out.", "These are the figures of the magnetic order that is given, and can change much with that order.", "The remaining notes are on the crystal's structure and ground state.", "r²SCAN can give a metal moments that are too large, or that the real one lacks, and can choose the wrong order."], "structure": {"cell": {"a": 7.317, "c": 3.625}, "sites": [["Zr", "3f", 0.4208, 0, 0], ["Zr", "3g", 0.7475, 0, 0.5], ["Mn", "1a", 0, 0, 0], ["S", "2d", "1/3", "2/3", 0.5]], "relaxed_in": "r²SCAN", "starting_structure": "a calculated one from the Alexandria database"}, "values": {"plasma_frequency_eV": 2.4, "rms_fermi_velocity_1e5_m_per_s": 2.41, "resistivity_times_mean_free_path_1e-16_ohm_m2": 23.2, "lowest_plasma_frequency_eV": 1.69, "highest_plasma_frequency_eV": 3.39, "resistivity_times_mean_free_path_along_best_axis_1e-16_ohm_m2": 13.1, "resistivity_times_mean_free_path_along_worst_axis_1e-16_ohm_m2": 38.0}, "ground_state": {"method": "r²SCAN", "program": "dft", "energy_above_hull_meV_per_atom": 117, "magnetic_order": "antiferromagnetic"}, "notes_on_the_results": {"notes": ["The plasma frequency is 1.69 eV in the ab plane and 3.39 along c, with a root mean square of 2.40. On their own k-mesh, these sums have 0.71 states per eV and atom at the Fermi level.", "The resistivity times λ is 38.0 × 10⁻¹⁶ Ω m² in the ab plane and 13.1 along c, with a harmonic mean of 23.2."]}, "run_times": {"this_property": ["r²SCAN single point with band energies, 8 runs (18 atoms, 336 k-points, spin-polarised): from 62 s (bands at 285 k-points) to 3.2 min (bands at 320 k-points) on 16 vCPUs, summing to 14 min.", "BoltzTraP2, band interpolation and Boltzmann transport, 4 runs (18 atoms, 20 bands): from 5 s (54 irreducible k-points) to 9 s (756 irreducible k-points) on 4 vCPUs (AMD EPYC), summing to 25 s.", "Together these used 3.8 vCPU-hours."]}}